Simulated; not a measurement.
{"formula": "ZnCoPuO6", "space_group": "P-31c", "property": "magnetic ordering temperature, exchange couplings and magnons", "method": {"name": "r²SCAN+U (U = 2.3 eV on Co and 1 eV on Pu) fit to collinear orders' energies, with a classical Monte Carlo", "program": "The DFT code and UppASD 6.0.2", "known_error": "Our tests had too few crystals with such spins to give its error."}, "notes": ["These values belong to the calculated collinear order, which may well not be the real one, and another order would have others.", "The couplings are from the energies of collinear orders, with the relaxed crystal held. 11 runs were made, in cells of up to 36 atoms. The k-meshes have 24 to 48 points.", "The Curie–Weiss temperature is much rougher than an ordering temperature, and can have the wrong sign where couplings compete.", "With the same couplings, quantum spins S would have mean-field and Curie–Weiss temperatures (S + 1)/S times as large as these classical ones.", "With a U the couplings and magnons may still be too strong. Classical spins order too low, which can hide that in the temperature.", "The remaining notes are on the crystal's structure and ground state.", "With spin–orbit coupling a gap in r²SCAN+U is usually too narrow, so it needn't be nearer the real one than the gap without.", "r²SCAN+U can choose the wrong magnetic order, or give one to a crystal that really has none."], "caution": "Some of these results are doubtful; see the notes after them.", "structure": {"cell": {"a": 5.013, "c": 9.06}, "sites": [["Zn", "2b", 0, 0, 0], ["Co", "2c", "1/3", "2/3", 0.25], ["Pu", "2d", "2/3", "1/3", 0.25], ["O", "12i", 0.0153, 0.3532, 0.1326]], "relaxed_in": "r²SCAN+U (U = 2.3 eV on Co and 1 eV on Pu)", "starting_structure": "a calculated one from the Alexandria database"}, "values": {"curie_temperature_K": null}, "ground_state": {"method": "r²SCAN+U", "program": "dft", "energy_above_hull_meV_per_atom": 213, "magnetic_order": "ferromagnetic", "kind_of_order_is_decided_in_this_method": false}, "notes_on_the_results": {"notes": ["Because of the f moments of Pu, none of the figures below is given as a value.", "They are fitted to E = −Σ J e·e over pairs of unit vectors, so a positive J favours parallel spins. There are 4 couplings, out to 9.1 Å, which take in those of longer bonds. Of the couplings, 1 is too small to tell from none, and taken as none. The fit has no separate term for 3 bonds within that reach, the shortest at 8.68 Å, so their couplings are either missing or taken in by others. The fit misses the energies by 0.00 meV per spin, where those energies span 1.1 meV per spin. The spins are Pu 1.0 μB, as their shares of the net moment when all are parallel. Spin–orbit coupling is left out, and the functional describes the f moments of Pu badly, so what follows may be far from the truth. One of the orders lies 0.06 meV per spin below the calculated order.", "The chief couplings in meV, each with the first atom's number of such neighbours: Pu–Pu +0.26 (6 at 5.01 Å), −0.01 (6 at 5.38 Å), 0.00 (6 at 7.35 Å).", "All of one atom's couplings add up to: Pu +1.52 meV.", "Cooled in UppASD, the model ends in another collinear order, 0.06 meV per spin below this order. That gain is 7.6% of the cooled state's energy. In that state the Pu–Pu pairs at 5.38 Å that are parallel in this order have a mean cosine of −1.00, and the Pu–Pu pairs at 7.35 Å that are parallel in this order have a mean cosine of −1.00.", "In a classical Monte Carlo (UppASD) the cooled state orders at 4.0 K, against 6.3 K in mean field. That state isn't the collinear order that was calculated. The Curie–Weiss temperature is +5.9 K for these classical spins.", "The remaining notes are on the crystal's structure and ground state.", "The ground state's moments on plutonium are the spins alone, without the orbital moments that spin–orbit coupling brings. The real moments on plutonium, and their order, may be quite different, or they may vanish.", "The magnetic order is undecided, since the lowest states are too close to rank with confidence.", "The gap depends on the order: in r²SCAN+U and on the same k-points, another state, with opposed spins and no net moment, has a gap that is 0.09 eV wider."]}, "run_times": {"this_property": ["r²SCAN+U single point, 2 runs (18 atoms, 48 k-points, spin-polarised): 33 to 54 s each on 4 vCPUs (Intel Xeon).", "r²SCAN+U single point, 9 runs (36 atoms, spin-polarised): from 34 s (24 k-points) to 93 s (48 k-points) on 16 vCPUs, summing to 9.2 min.", "UppASD, classical Heisenberg Monte Carlo temperature scan with the model's ground state (2 spins and 18 couplings per cell, supercells of some thousands of spins): 70 s on 16 vCPUs (AMD EPYC).", "Together these used 2.9 vCPU-hours."]}}